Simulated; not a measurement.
{"formula": "PbF2", "space_group": "Fm-3m", "property": "the optical frequencies, with the atoms that move in each", "method": {"name": "lattice dynamics at Γ, starting from the crystal as relaxed in HSE06+D3", "program": "our DFT code", "run_in": "HSE06+D3", "as_run": ["Our DFT code calculated the vibrations at Γ by perturbation theory in HSE06+D3, for the relaxed crystal."], "in_general": "The harmonic frequencies at the zone centre of the primitive cell are calculated in the ground state's own method and magnetic order, for a metal or an insulator. They leave out the longitudinal shift, anharmonicity and the rest of the zone, so they can't show that a crystal is stable. Against 15 or more crystals' measurements, r²SCAN's and HSE06's highest frequency was typically 2 or 3% off, more if soft. Our DFT code gives the force constants, or VASP the forces on displaced atoms, from which our own scripts take them. The scripts impose the crystal's symmetry and the acoustic sum rule, and find the modes."}, "notes": ["Our DFT code calculated the vibrations at Γ by perturbation theory in HSE06+D3, for the relaxed crystal."], "values": {"lowest_optical_vibration_at_Γ_in_cm⁻¹": 104, "highest_vibration_at_Γ_without_the_longitudinal_shift_in_cm⁻¹": 252}, "structure": {"cell": {"a": 5.905}, "sites": [["Pb", "4a", 0, 0, 0], ["F", "8c", 0.25, 0.25, 0.25]], "relaxed_in": "HSE06+D3", "starting_structure": "a measured one from the Crystallography Open Database"}, "notes_on_the_results": {"notes": ["Optical vibrations at Γ in cm⁻¹, each with the element that has the largest share of its kinetic energy: 104 (×3, 85% F), 252 (×3, 100% F). In a polar crystal these are the transverse frequencies.", "Each element's frequency in cm⁻¹, if one of its atoms moved in every primitive cell, all in step, with the other atoms held, as a root mean square over sites and directions: Pb 41 and F 190. The root mean square of all the frequencies at Γ, with the three acoustic ones as zero, is 157 cm⁻¹."]}, "run_times": {"this_calculation": ["Our DFT code, HSE06+D3 DFPT Γ-point phonons with their ground state (3 atoms, 6×6×6 k-mesh): 20 s on 16 vCPUs (Intel Xeon)."]}}